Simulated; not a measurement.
{"title": "Selective deposition: Si(NCO)₄ [tetrakis(isocyanato)silane] on a layer of the inhibitor aniline on bare Ru(0001)", "layer": {"each_molecule_binds_by": "aniline → C₆H₆N* + ½ H₂", "molecules_in_the_full_cell": 3, "molecules_per_nm2": 1.9, "note": "The layer is taken as given here, whether or not it would form and last at a process's temperature."}, "notation": "A star marks what is bound to the surface, and an inhibitor's group is written as its formula in square brackets.", "series": [{"series": "Selective deposition: Si(NCO)₄ [tetrakis(isocyanato)silane] on a layer of aniline on each surface", "what_changes": "the surface"}, {"series": "Selective deposition: each precursor on a layer of aniline on bare Ru(0001)", "what_changes": "the precursor"}, {"series": "Selective deposition: Si(NCO)₄ [tetrakis(isocyanato)silane] on a layer of each inhibitor on bare Ru(0001)", "what_changes": "the inhibitor"}], "method": {"slab": "The slab was cut from the bulk crystal, with 4 atomic layers. The lowest 2 are held at the bulk's places. Its pattern was then repeated in a wider cell. Learned potentials proposed the layer's packing. For this record DFT relaxed all but the 50 held atoms of the slab's 139 (Ru₁₀₀C₁₈H₁₈N₃), in a periodic cell of 13.49 by 13.49 Å at 120° (1.57 nm²) that is 27.5 Å high. Those atoms and that height are the full layer's.", "dft": "Plane-wave PAW DFT, with a cutoff of 540 eV (around which the plane waves fade out), a 2×2 mesh of k-points shifted from Γ by 0.5 and 0.5 of a step, Gaussian smearing of 0.2 eV and a dipole correction. Each gas is one molecule in a box, at the same cutoff. Structures were converged on r²SCAN+rVV10's own forces, to 0.05 eV/Å, or at worst 0.1, unless a doubt says otherwise, by our optimiser, in which a learned potential only chooses the next point. Each energy is then a single point with a search for lower electronic states, magnetic ones included. The values in optB88-vdW and rev-vdW-DF2 are such single points on r²SCAN+rVV10's structures, and not those methods' own minima or saddles.", "search": "The structures were proposed by the potential PET-MAD (PET-MAD-S 1.6, learned from r²SCAN without spin), with D3(BJ) added. For binding, the whole precursor was dropped on the layer from up to 32 starts, and the lowest were briefly annealed with the layer. A reaction's own start counts as bound too, unless the potential's way in to it has a hump that would hinder it. A lower start behind such a hump is noted, or listed as a reaction if it binds by over 1.8 eV. Each search's energies count from the lowest, in DFT, of a few forms of the layer alone, among them any lower one that it had itself made. These reactions were searched, unless a note says otherwise: the sort that is fastest on the clean face and up to two others, at the roomiest places that the layer leaves, and the likeliest of a few sorts of attack on the inhibitor. For each, the precursor was lowered into the layer from up to 32 starts, held with its bonds half made, and annealed. The lowest structures were climbed to saddles, or scanned along those bonds. Where the top was low, the precursor was also drawn back out by stages, to look for a higher point on its way in. DFT then converged the best path's top and its products, but didn't follow the path between them. A saddle has a negative curvature in DFT along the reacting bonds, and may have soft unstable motions besides. Where none was reached, the top is a structure that springs held, without the springs' energy, which can lie above or below the true saddle. Where the way in has a top too, the values are for the one whose free energy at 500 K is estimated to be higher, and each rate takes whichever is higher by its own method and temperature. A second learned potential also annealed some of the best structures, and its structure is used where DFT found that clearly lower. A lower pose or path, or another reaction altogether, may exist.", "states": "All of these are r²SCAN+rVV10's, unless a key names another method. An atom's number is its place in the cell, and a bonded neighbour is any atom within about 1.3 times the sum of the covalent radii, which at a saddle can be a mere contact. Energies count from the surface before the step, with any arriving gas far away. The dipole is the whole cell's, and is positive where its positive end is on top. The room above a site is the mean distance to the inhibitors' nearest heavy atom from points 1.5, 3 and 4.5 Å above it, each counted up to 6 Å. Positions are those of the precursor and the atoms that hold it, with the vacuum along +z.", "rates": "Rates are by transition-state theory, from each named method's energies on r²SCAN+rVV10's structures, with a value for each temperature. The spread is the range of the methods' logarithms. rev-vdW-DF2 and optB88-vdW are close kin, so their agreement shows little. Gases are ideal, with their translation, rigid rotation, symmetry number and spin. Estimated vibrations come from a rule of ours, which turns a gas's rigid motions into soft vibrations and is fitted to calculated ones, so their prefactors are only typical ones. On 919 calculated states, most of them outside that fit, it misses the free energy's thermal part by 12% on average (about 13-fold in a rate at 280 °C), and by far more with bulky ligands, so it's shifted to match a like calculated state where there is one. For a bulky precursor that is bonded or reacting on an insulator's layer, that shift instead comes from fits of ours to how tightly its structure is held, made on about 4,000 calculated states. With each face left out in turn, they miss those states' thermal part by 5% on average (about threefold in a rate at 250 °C). They're less sure in the most crowded states, and at a top that is no saddle. On a conductor's layer the same fits are used, and are less sure, since they were made on insulators. They're corrected there by half of their mean miss on the clean face, for that precursor or else for others. Every site is taken to cover 0.2 nm², to match the calculated one, to ignore its neighbours and to trap each molecule that strikes it while it's empty. Desorption follows from that by detailed balance. “At once” marks a constant over kT/h, about 10¹³ s⁻¹, where this theory fails and no spread is given. A reaction's rate is how fast an unreacted site is converted for good, if that were its only reaction. A product can fall back until its by-product leaves, or until a further step uses it up, which is assumed to take a second. Only the time that a site spends unreacted is counted, so a rate can exceed that step's. The rate includes the wait for a molecule, so it can't exceed the collisions, and methods that all reach that limit may still differ on the barrier. Tunnelling, other conformers and a weakly bound molecule's free gliding are left out, so the spread isn't the whole error. These are single steps on an ideal face, and not rates of growth."}, "known_errors": ["This method's transition states missed our check against measurements: r²SCAN+rVV10 put 18 of 19, mostly of small molecules on silicon and metals, lower against the gas than experiments do, and was off by 0.38 eV on average (76% of their mean size, or 3.7 decades in a rate at 250 °C), and rev-vdW-DF2 by 0.30 eV (59%). A second check judged r²SCAN+rVV10's mean errors by pass marks that we fixed beforehand. Its measurements are mostly of small molecules, and its desorptions mostly of weakly bound ones, near 200 K. The 55 free-energy barriers to desorption from metals were 22% off, mostly too high, which passes, but is no better than guessing one value for all (rev-vdW-DF2 was 30% off, mostly too low, and misses). Without Au and Ag r²SCAN+rVV10's error is 32%, which would miss. The 31 on bare oxides and graphite were 18% off, which passes (rev-vdW-DF2 was 29% off, and misses). The 20 prefactors of desorption were 1.5 decades off, mostly too high, which only just passes, but is no better than guessing one value for all. The 16 free-energy barriers to a first reaction on metals were 26% off, mostly too low, which misses (rev-vdW-DF2 was 26% off, mostly too low, and misses). The 14 free-energy barriers to a layer's decomposition on metals were 51% off, mostly too high, which misses, and is no better than guessing one value for all (rev-vdW-DF2 was 50% off, and misses). The worst was four times too high, in a perfect layer that left its fragments no free site, and 3 more layers gave no value. The 10 chances that a precursor reacts at a collision were 4.2 decades off, too high in 8, which misses, and is no better than guessing one value for all (rev-vdW-DF2 was 4.0 decades off, too high in 8, and misses). About half of those references are our estimates from the dose that saturates a face, whereas the calculation is for its best site. The 12 chances that H₂ or CH₄ reacts at a collision with a metal were 1.6 decades off, too high in 12, which passes (rev-vdW-DF2 was 1.0 decades off, too high in 10, and passes). The 43 full layers' densities were 27% off, which misses. On metals the outcome was right for 42 of 43 molecules that react on heating, and 18 of 27 that leave whole, which misses. Another 5 of its slowest cases hadn't ended. No rate was checked for a precursor of Mo, Ru or Hf, on a native oxide, or for any precursor on a layer.", "The layer is one packing in a small periodic cell, on an ideal slab, and a missing molecule repeats in every cell. A real layer has a range of gaps, and boundaries and dirt, and can spread aside to make room. A co-reactant can also change it, as by hydrolysing a silane's remaining ligands. So these numbers don't say whether a real film grows. No barrier in a layer has been checked against a measurement.", "Forty cases on layers were searched again, from another seed and with twice the effort. In r²SCAN+rVV10, 76 bound states moved by 0.06 eV on average (5% of the binding), and three were lower by 0.2 to 0.9 eV. 126 reactions' tops moved by 0.15 eV (13% of their mean distance from the gas's level): 12 were lower by 0.2 to 1.3 eV, and 14 higher by 0.2 to 1.0. So the fastest rate at 250 °C moved over a hundredfold on 17 of 75 faces. Both searches share their potentials and their rules for sites, and can miss the same path.", "Outside the rates, energies are electronic ones, extrapolated to no smearing, with no zero-point, thermal or entropy terms and no spin–orbit coupling. They hold for this slab and coverage, and the slab's size wasn't varied for this case.", "These are calculated steps on ideal slabs, and no forecast of whether or where a film grows, even where the methods agree. A rule that we built on such steps called 22 of 50 published cases of selective deposition rightly (44%), where always saying “no selectivity” gets 25."], "on_the_full_layer": {"the_layer_alone": {"room_above_the_roomiest_site_Å": 3.2, "work_function_eV": 3.72, "dipole_e_Å": 1.22}, "binding": {"value": {"quantity": "adsorption energy of the whole precursor, which is negative where it binds", "eV": {"r²SCAN+rVV10": -1.77, "optB88-vdW": -1.7, "rev-vdW-DF2": -1.49}, "agreement": "The slab's 3 methods with dispersion agree on the sign, and span 0.28 eV, or 16% of r²SCAN+rVV10's value."}, "held_by": "bonding of its C to the face's Ru, bonding of its O to the face's Ru and hydrogen bonding of its N to an inhibitor's H", "shortest_distances_Å": {"its N to an inhibitor's H": 2.01, "its O to the face's Ru": 2.08, "its C to the face's Ru": 2.06}, "height_of_its_Si_above_the_undisturbed_layer's_highest_heavy_atom_Å": 2.4, "bader_charge_of_the_bound_molecule_e": -1.08}, "reactions": [{"sort": "scission of its Si–NCO bond", "equation": "Si(NCO)₄ → Si(NCO)₃* + NCO*", "outcome": "DFT converged a saddle, which in the learned potential leads from the whole precursor to the products. On the way in between the inhibitors, the potential found no hump that lay above both its own top of the reaction and a level 1.1 eV under the gas.", "values": [{"quantity": "energy of the saddle, from the layer and the gas apart", "eV": {"r²SCAN+rVV10": -1.57, "optB88-vdW": -1.28, "rev-vdW-DF2": -1.2}, "agreement": "The slab's 3 methods with dispersion agree on the sign, and span 0.37 eV, or 24% of r²SCAN+rVV10's value."}, {"quantity": "barrier, from the bound precursor to the saddle", "eV": {"r²SCAN+rVV10": 0.19, "optB88-vdW": 0.41, "rev-vdW-DF2": 0.3}, "agreement": "The slab's 3 methods with dispersion span 0.22 eV, or 116% of r²SCAN+rVV10's value."}, {"quantity": "that top less the same reaction's on the clean face, each from its own reactants apart, in its own cell and at its own best site, which needn't be the same one", "eV": {"r²SCAN+rVV10": 0.3, "optB88-vdW": -0.05, "rev-vdW-DF2": 0.24}, "agreement": "The slab's 3 methods with dispersion disagree on the sign, and span 0.35 eV, or 117% of r²SCAN+rVV10's value."}, {"quantity": "reaction energy with all the products on the surface, from the layer and the gas apart", "eV": {"r²SCAN+rVV10": -2.2, "optB88-vdW": -1.82, "rev-vdW-DF2": -1.75}, "agreement": "The slab's 3 methods with dispersion agree on the sign, and span 0.45 eV, or 20% of r²SCAN+rVV10's value."}], "states": [{"state": "the reaction's top", "energy_eV": -1.57, "lengths_Å": {"Si140–N146": 1.96, "Si140–Ru97": 2.33, "N146–Ru76": 2.24}, "height_of_its_Si_above_the_undisturbed_layer's_highest_heavy_atom_Å": 0.0, "bonded_neighbours_Å": {"Ru76": "N146 2.24, 9 Ru at 2.57 to 2.79", "Ru97": "Si140 2.33, 9 Ru at 2.55 to 2.74", "Si140": "N143 1.74, N149 1.79, N146 1.96, N152 2.19, Ru97 2.33", "N146": "C145 1.22, Si140 1.96, Ru76 2.24"}, "bader_charges_e": {"Ru76": 0.16, "Ru97": -0.21, "Si140": 2.31, "N146": -1.6}, "work_function_eV": 4.52, "dipole_e_Å": 0.5}, {"state": "the products on the surface", "energy_eV": -2.2, "lengths_Å": {"Si140–N146": 3.43, "Si140–Ru97": 2.29, "N146–Ru76": 2.19}, "height_of_its_Si_above_the_undisturbed_layer's_highest_heavy_atom_Å": -0.1, "bonded_neighbours_Å": {"Ru76": "N146 2.19, 9 Ru at 2.56 to 2.76", "Ru97": "Si140 2.29, 9 Ru at 2.57 to 2.73", "Si140": "N143 1.73, N149 1.80, N152 1.81, Ru97 2.29", "N146": "C145 1.21, Ru96 2.18, Ru76 2.19, Ru80 2.39"}, "bader_charges_e": {"Ru76": 0.18, "Ru97": -0.28, "Si140": 2.24, "N146": -1.46}, "work_function_eV": 4.46, "dipole_e_Å": 0.56}], "positions_Å": {"the reaction's top": "Ru76 12.18 0.71 12.33; Ru77 9.44 0.80 12.36; Ru97 10.79 -1.58 12.26; Ru98 8.12 -1.59 12.33; Si140 10.48 -0.89 14.46; O141 11.12 -3.21 17.66; C142 10.90 -2.38 16.87; N143 10.68 -1.49 16.09; O144 13.75 0.00 16.30; C145 13.01 0.01 15.39; N146 12.23 0.00 14.46; O147 8.71 1.98 16.39; C148 9.14 1.31 15.54; N149 9.60 0.66 14.63; O150 7.94 -3.58 15.92; C151 8.19 -2.69 15.18; N152 8.48 -1.77 14.45"}}, {"sort": "an attack at the N that anchors the inhibitor, with a ligand going to the face's Ru", "equation": "[C₆H₆N]* + Si(NCO)₄ → NCO* + [C₆H₆N]Si(NCO)₃*", "outcome": "DFT converged a saddle, which in the learned potential leads from the whole precursor to the products. On the way in between the inhibitors, the potential found no hump that lay above both its own top of the reaction and a level 1.1 eV under the gas.", "values": [{"quantity": "energy of the saddle, from the layer and the gas apart", "eV": {"r²SCAN+rVV10": -1.06, "optB88-vdW": -0.87, "rev-vdW-DF2": -0.73}, "agreement": "The slab's 3 methods with dispersion agree on the sign, and span 0.33 eV, or 31% of r²SCAN+rVV10's value."}, {"quantity": "barrier, from the bound precursor to the saddle", "eV": {"r²SCAN+rVV10": 0.71, "optB88-vdW": 0.83, "rev-vdW-DF2": 0.76}, "agreement": "The slab's 3 methods with dispersion span 0.12 eV, or 17% of r²SCAN+rVV10's value."}, {"quantity": "reaction energy with all the products on the surface, from the layer and the gas apart", "eV": {"r²SCAN+rVV10": -1.53, "optB88-vdW": -1.47, "rev-vdW-DF2": -1.28}, "agreement": "The slab's 3 methods with dispersion agree on the sign, and span 0.25 eV, or 16% of r²SCAN+rVV10's value."}], "states": [{"state": "the reaction's top", "energy_eV": -1.06, "lengths_Å": {"Si140–N101": 1.77, "Si140–N143": 2.42, "N143–Ru77": 2.19}, "height_of_its_Si_above_the_undisturbed_layer's_highest_heavy_atom_Å": 1.5, "bonded_neighbours_Å": {"Ru77": "N143 2.19, C142 2.34, 9 Ru at 2.60 to 2.78", "N101": "H108 1.03, C102 1.42, Si140 1.77, Ru78 2.30", "Si140": "N152 1.70, N149 1.71, N146 1.73, N101 1.77", "N143": "C142 1.22, Ru77 2.19"}, "bader_charges_e": {"Ru77": 0.15, "N101": -1.51, "Si140": 3.26, "N143": -1.37}, "work_function_eV": 4.24, "dipole_e_Å": 0.75}, {"state": "the products on the surface", "energy_eV": -1.53, "lengths_Å": {"Si140–N101": 1.74, "Si140–N143": 4.01, "N143–Ru77": 2.17}, "height_of_its_Si_above_the_undisturbed_layer's_highest_heavy_atom_Å": 1.5, "bonded_neighbours_Å": {"Ru77": "N143 2.17, 9 Ru at 2.58 to 2.73", "N101": "H108 1.02, C102 1.43, Si140 1.74, Ru78 2.31", "Si140": "N152 1.69, N149 1.69, N146 1.70, N101 1.74", "N143": "C142 1.21, Ru77 2.17, Ru97 2.20, Ru76 2.32"}, "bader_charges_e": {"Ru77": 0.13, "N101": -1.55, "Si140": 3.27, "N143": -1.46}, "work_function_eV": 3.88, "dipole_e_Å": 1.08}]}], "rates": {"celsius": [150, 250, 350], "gas_pressure_Pa": 10, "log10_collisions_with_a_site_per_second": [4.3, 4.2, 4.2], "the_whole_molecule": {"vibrations": "estimated", "entropy_of_adsorption_J_per_mol_K_at_250_C_and_1_bar": -242, "desorption": {"log10_prefactor_per_second_at_250_C": 20.6, "arrhenius_activation_energy_eV_at_250_C": {"r²SCAN+rVV10": 1.74, "rev-vdW-DF2": 1.46, "optB88-vdW": 1.67}, "log10_rate_constant_per_second": {"r²SCAN+rVV10": [-0.1, 3.9, 6.6], "rev-vdW-DF2": [3.2, 6.5, 8.8], "optB88-vdW": [0.8, 4.6, 7.1], "spread": [3.3, 2.6, 2.2]}}, "log10_share_of_sites_taken_if_it_did_not_react": {"r²SCAN+rVV10": [0.0, -0.2, -2.4], "rev-vdW-DF2": [0.0, -2.3, -4.6], "optB88-vdW": [0.0, -0.5, -3.0], "spread": [0.0, 2.1, 2.2]}}, "reactions": [{"equation": "Si(NCO)₄ → Si(NCO)₃* + NCO*", "note": "By r²SCAN+rVV10 at 250 °C its product mostly falls back, so its rate rests on the assumed further step, and would be higher if that is quicker.", "vibrations": "estimated", "over_its_transition_state_from_the_bound_molecule": {"log10_prefactor_per_second_at_250_C": 10.7, "arrhenius_activation_energy_eV_at_250_C": {"r²SCAN+rVV10": 0.15, "rev-vdW-DF2": 0.26, "optB88-vdW": 0.37}, "log10_rate_constant_per_second": {"r²SCAN+rVV10": [8.8, 9.2, 9.4], "rev-vdW-DF2": [7.6, 8.2, 8.6], "optB88-vdW": [6.2, 7.1, 7.6], "spread": [2.6, 2.1, 1.8]}}, "log10_reverse_rate_constant_per_second": {"r²SCAN+rVV10": [4.2, 5.6, 6.6], "rev-vdW-DF2": [5.1, 6.3, 7.1], "optB88-vdW": [5.3, 6.5, 7.3], "spread": [1.1, 0.9, 0.7]}, "log10_rate_of_first_reaching_its_product_per_site_per_second": {"r²SCAN+rVV10": [4.3, 4.2, 4.2], "rev-vdW-DF2": [4.3, 4.2, 3.8], "optB88-vdW": [4.3, 4.2, 4.1], "spread": [0.0, 0.0, 0.4]}, "log10_rate_per_site_per_second_if_it_were_the_only_reaction": {"r²SCAN+rVV10": [4.1, 3.3, 0.5], "rev-vdW-DF2": [2.5, -0.4, -3.1], "optB88-vdW": [0.9, 0.1, -2.6], "spread": [3.2, 3.7, 3.6]}}, {"equation": "[C₆H₆N]* + Si(NCO)₄ → NCO* + [C₆H₆N]Si(NCO)₃*, where the inhibitor's group is in square brackets", "note": "By r²SCAN+rVV10 at 150 °C its product mostly falls back, so its rate rests on the assumed further step, and would be higher if that is quicker.", "vibrations": "estimated", "over_its_transition_state_from_the_bound_molecule": {"log10_prefactor_per_second_at_250_C": 11.6, "log10_rate_constant_per_second": {"r²SCAN+rVV10": [3.4, 4.9, 6.0], "rev-vdW-DF2": [2.7, 4.4, 5.5], "optB88-vdW": [1.9, 3.8, 5.0], "spread": [1.5, 1.1, 1.0]}}, "log10_rate_per_site_per_second_if_it_were_the_only_reaction": {"r²SCAN+rVV10": [-1.5, -1.1, -3.0], "rev-vdW-DF2": [-1.3, -3.1, -5.1], "optB88-vdW": [-1.4, -1.4, -3.5], "spread": [0.2, 2.0, 2.1]}}]}}, "on_the_layer_with_one_molecule_missing": {"the_layer_alone": {"room_above_the_roomiest_site_Å": 4.9, "work_function_eV": 4.07, "dipole_e_Å": 0.94}, "binding": {"value": {"quantity": "adsorption energy of the whole precursor, which is negative where it binds", "eV": {"r²SCAN+rVV10": -3.26, "optB88-vdW": -2.92, "rev-vdW-DF2": -2.93}, "agreement": "The slab's 3 methods with dispersion agree on the sign, and span 0.34 eV, or 10% of r²SCAN+rVV10's value."}, "held_by": "bonding of its C to the face's Ru, bonding of its N to the face's Ru and hydrogen bonding of its O to an inhibitor's H", "shortest_distances_Å": {"its N to the face's Ru": 2.12, "its C to the face's Ru": 2.06}, "height_of_its_Si_above_the_undisturbed_layer's_highest_heavy_atom_Å": 0.6, "bader_charge_of_the_bound_molecule_e": -1.61}, "reactions": [{"sort": "scission of its Si–NCO bond", "equation": "Si(NCO)₄ → Si(NCO)₃* + NCO*", "outcome": "DFT converged a saddle, which in the learned potential leads from the whole precursor to the products. On the way in between the inhibitors, the potential found no hump that lay above both its own top of the reaction and a level 1.1 eV under the gas.", "values": [{"quantity": "energy of the saddle, from the layer and the gas apart", "eV": {"r²SCAN+rVV10": -2.05, "optB88-vdW": -1.68, "rev-vdW-DF2": -1.69}, "agreement": "The slab's 3 methods with dispersion agree on the sign, and span 0.37 eV, or 18% of r²SCAN+rVV10's value."}, {"quantity": "barrier, from the bound precursor to the saddle", "eV": {"r²SCAN+rVV10": 1.22, "optB88-vdW": 1.25, "rev-vdW-DF2": 1.25}, "agreement": "The slab's 3 methods with dispersion span 0.03 eV, or 2% of r²SCAN+rVV10's value."}, {"quantity": "that top less the same reaction's on the clean face, each from its own reactants apart, in its own cell and at its own best site, which needn't be the same one", "eV": {"r²SCAN+rVV10": -0.17, "optB88-vdW": -0.44, "rev-vdW-DF2": -0.25}, "agreement": "The slab's 3 methods with dispersion agree on the sign, and span 0.27 eV, or 159% of r²SCAN+rVV10's value."}, {"quantity": "reaction energy with all the products on the surface, from the layer and the gas apart", "eV": {"r²SCAN+rVV10": -2.75, "optB88-vdW": -2.34, "rev-vdW-DF2": -2.31}, "agreement": "The slab's 3 methods with dispersion agree on the sign, and span 0.44 eV, or 16% of r²SCAN+rVV10's value."}], "states": [{"state": "the reaction's top", "energy_eV": -2.05, "lengths_Å": {"Si127–N133": 2.15, "Si127–Ru76": 2.29, "N133–Ru76": 2.19}, "height_of_its_Si_above_the_undisturbed_layer's_highest_heavy_atom_Å": 0.0, "bonded_neighbours_Å": {"Ru76": "N133 2.19, Si127 2.29, 9 Ru at 2.61 to 2.78", "Si127": "N130 1.73, N139 1.76, N136 1.84, N133 2.15, Ru76 2.29", "N133": "C132 1.39, Ru77 2.03, Ru76 2.19, Ru97 2.40, Si127 2.15"}, "bader_charges_e": {"Ru76": -0.28, "Si127": 2.68, "N133": -1.19}, "work_function_eV": 4.55, "dipole_e_Å": 0.5}, {"state": "the products on the surface", "energy_eV": -2.75, "lengths_Å": {"Si127–N133": 3.77, "Si127–Ru76": 2.3, "N133–Ru76": 3.54}, "height_of_its_Si_above_the_undisturbed_layer's_highest_heavy_atom_Å": -0.1, "bonded_neighbours_Å": {"Ru76": "Si127 2.30, 9 Ru at 2.57 to 2.76", "Si127": "N130 1.75, N139 1.78, N136 1.80, Ru76 2.30", "N133": "C132 1.22, Ru77 2.18, Ru98 2.20, Ru97 2.26"}, "bader_charges_e": {"Ru76": -0.31, "Si127": 2.29, "N133": -1.45}, "work_function_eV": 4.41, "dipole_e_Å": 0.62}], "positions_Å": {"the reaction's top": "Ru76 12.19 0.78 12.41; Ru77 9.44 0.80 12.34; Ru81 10.77 3.16 12.36; Ru85 13.52 3.13 12.35; Ru97 10.79 -1.58 12.34; Si127 12.11 1.71 14.50; O128 13.27 -1.17 16.71; C129 12.83 -0.16 16.34; N130 12.39 0.92 16.01; O131 10.38 -1.55 15.37; C132 10.53 -1.07 14.28; N133 10.65 0.26 13.88; O134 15.56 3.25 15.63; C135 14.51 3.11 15.14; N136 13.42 2.99 14.62; O137 9.93 4.79 15.77; C138 10.39 3.85 15.25; N139 10.78 2.86 14.67"}}], "not_searched": ["No further reaction was searched, since in the learned potential the precursor reacts freely with the face itself."], "rates": {"celsius": [150, 250, 350], "gas_pressure_Pa": 10, "log10_collisions_with_a_site_per_second": [4.3, 4.2, 4.2], "the_whole_molecule": {"vibrations": "estimated", "entropy_of_adsorption_J_per_mol_K_at_250_C_and_1_bar": -277, "desorption": {"log10_prefactor_per_second_at_250_C": 22.5, "arrhenius_activation_energy_eV_at_250_C": {"r²SCAN+rVV10": 3.24, "rev-vdW-DF2": 2.91, "optB88-vdW": 2.9}, "log10_rate_constant_per_second": {"r²SCAN+rVV10": [-16.2, -8.8, -3.8], "rev-vdW-DF2": [-12.3, -5.6, -1.1], "optB88-vdW": [-12.1, -5.5, -1.0], "spread": [4.1, 3.3, 2.8]}}, "log10_share_of_sites_taken_if_it_did_not_react": {"r²SCAN+rVV10": [0.0, 0.0, 0.0], "rev-vdW-DF2": [0.0, 0.0, 0.0], "optB88-vdW": [0.0, 0.0, 0.0], "spread": [0.0, 0.0, 0.0]}}, "reactions": [{"equation": "Si(NCO)₄ → Si(NCO)₃* + NCO*", "note": "By r²SCAN+rVV10 at 150 °C its product mostly falls back, so its rate rests on the assumed further step, and would be higher if that is quicker, as when its parts move apart on the metal or one of them desorbs.", "vibrations": "estimated", "over_its_transition_state_from_the_bound_molecule": {"log10_prefactor_per_second_at_250_C": 13.0, "arrhenius_activation_energy_eV_at_250_C": {"r²SCAN+rVV10": 1.19, "rev-vdW-DF2": 1.22, "optB88-vdW": 1.22}, "log10_rate_constant_per_second": {"r²SCAN+rVV10": [-1.1, 1.6, 3.4], "rev-vdW-DF2": [-1.5, 1.3, 3.2], "optB88-vdW": [-1.5, 1.3, 3.2], "spread": [0.4, 0.3, 0.2]}}, "log10_reverse_rate_constant_per_second": {"r²SCAN+rVV10": [2.4, 4.0, 5.1], "rev-vdW-DF2": [3.5, 4.9, 5.8], "optB88-vdW": [2.9, 4.4, 5.4], "spread": [1.1, 0.9, 0.7]}, "log10_rate_of_first_reaching_its_product_per_site_per_second": {"r²SCAN+rVV10": [-1.1, 1.6, 3.3], "rev-vdW-DF2": [-1.5, 1.3, 3.1], "optB88-vdW": [-1.5, 1.3, 3.1], "spread": [0.4, 0.3, 0.2]}, "log10_rate_per_site_per_second": {"r²SCAN+rVV10": [-3.6, -2.4, -1.7], "rev-vdW-DF2": [-5.0, -3.6, -2.6], "optB88-vdW": [-4.4, -3.1, -2.3], "spread": [1.4, 1.2, 0.9]}}]}}, "run_times": ["annealing of the layer with the learned potential PET-MAD and D3(BJ), 2 runs (126 to 139 atoms): 431 to 497 s each on 16 vCPUs (AMD EPYC).", "search for the precursor's poses on the layer with the learned potential PET-MAD and D3(BJ), 2 runs (139 to 152 atoms): 792 to 1,003 s each on 16 vCPUs (AMD EPYC, Intel Xeon).", "search for the precursor's reaction in the layer with the learned potential PET-MAD and D3(BJ), 3 runs (139 to 152 atoms): 2,747 to 3,152 s each on 16 vCPUs (AMD EPYC, Intel Xeon).", "r²SCAN+rVV10 relaxation of a molecule in the DFT code, with the learned potential PET-MAD choosing the steps (13 atoms): 42 s on 8 vCPUs (AMD EPYC).", "r²SCAN+rVV10 single point of a molecule in the DFT code, with a search for lower electronic states (13 atoms): 39 s on 8 vCPUs (AMD EPYC).", "r²SCAN+rVV10 relaxation, with the learned potential PET-MAD choosing the steps, 14 runs (126 to 152 atoms): 87 to 646 s each on 16 vCPUs (AMD EPYC, Intel Xeon).", "anneals by molecular dynamics, and relaxations with a learned potential, and not DFT, 8 runs (139 to 152 atoms): 47 to 138 s each on one shared H100.", "r²SCAN+rVV10 single point, with a search for lower electronic states, 10 runs (126 to 152 atoms): 1,981 to 5,658 s each on 16 vCPUs (AMD EPYC, Intel Xeon).", "r²SCAN+rVV10 search for a saddle in the DFT code, with the learned potential PET-MAD choosing the steps, 5 runs (139 to 152 atoms): 612 to 1,275 s each on 16 vCPUs (AMD EPYC, Intel Xeon).", "rev-vdW-DF2 single point, with a search for lower electronic states, 10 runs (126 to 152 atoms): 699 to 3,073 s each on 16 vCPUs (AMD EPYC, Intel Xeon).", "optB88-vdW single point, with a search for lower electronic states, 10 runs (126 to 152 atoms): 838 to 2,353 s each on 16 vCPUs (AMD EPYC, Intel Xeon).", "rev-vdW-DF2 single point of a molecule in the DFT code, with a search for lower electronic states (13 atoms): 60 s on 8 vCPUs (Intel Xeon).", "optB88-vdW single point of a molecule in the DFT code, with a search for lower electronic states (13 atoms): 60 s on 8 vCPUs (Intel Xeon)."]}